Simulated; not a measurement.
{"formula": "C15H13N3O5", "space_group": "P-1", "property": "spin–orbit splittings at the band edges", "method": {"name": "r²SCAN with spin–orbit coupling", "program": "dft", "known_error": "In our tests on 11 semiconductors with no atom heavier than tellurium, r²SCAN's split-off energies were typically 5% under the measured ones (in Carrier and Wei, arXiv:cond-mat/0403409), while its gaps are usually too narrow, and its spin splittings have had only one test against measurement (Sakano et al., arXiv:1205.3005)."}, "notes": ["The bands, and so the gap, were made self-consistent with spin–orbit coupling, with no atom moved.", "The crystal has an inversion, which with time reversal keeps every level twofold, so no band's spins are split.", "Coordinates of k are in the reciprocal axes of the conventional cell."], "caution": "The crystal's structure or ground state is in some doubt; see the notes after the results.", "structure": {"cell": {"a": 7.47, "b": 8.79, "c": 10.76, "alpha": 86.59, "beta": 72.57, "gamma": 75.25}, "sites": [["C", "2i", 0.0307, 0.0391, 0.2462], ["C", "2i", 0.1035, 0.7859, 0.9099], ["C", "2i", 0.1062, 0.9203, 0.8305], ["C", "2i", 0.1669, 0.7418, 0.4532], ["C", "2i", 0.2336, 0.5927, 0.0612], ["C", "2i", 0.2372, 0.7376, 0.9817], ["C", "2i", 0.2464, 0.0033, 0.8235], ["C", "2i", 0.2986, 0.7039, 0.534], ["C", "2i", 0.3013, 0.5823, 0.6266], ["C", "2i", 0.3726, 0.8233, 0.9713], ["C", "2i", 0.3787, 0.9553, 0.8928], ["C", "2i", 0.4371, 0.5515, 0.696], ["C", "2i", 0.4381, 0.7885, 0.5154], ["C", "2i", 0.4293, 0.2395, 0.413], ["C", "2i", 0.4303, 0.3597, 0.3213], ["H", "2i", 0.0453, 0.17, 0.6866], ["H", "2i", 0.0799, 0.6618, 0.4478], ["H", "2i", 0.0952, 0.2556, 0.1438], ["H", "2i", 0.0972, 0.6065, 0.1392], ["H", "2i", 0.2561, 0.1041, 0.7614], ["H", "2i", 0.2427, 0.4922, 0.0022], ["H", "2i", 0.2407, 0.1497, 0.37], ["H", "2i", 0.3534, 0.5649, 0.1035], ["H", "2i", 0.3269, 0.3821, 0.2662], ["H", "2i", 0.4328, 0.4572, 0.7654], ["H", "2i", 0.4424, 0.8807, 0.4444], ["H", "2i", 0.48, 0.7831, 0.0232], ["H", "2i", 0.491, 0.0162, 0.8824], ["O", "2i", 0.0114, 0.5341, 0.6286], ["O", "2i", 0.0205, 0.303, 0.0823], ["O", "2i", 0.1376, 0.127, 0.2501], ["O", "2i", 0.2049, 0.3589, 0.7093], ["O", "2i", 0.3034, 0.1497, 0.4389], ["N", "2i", 0.0402, 0.9034, 0.3146], ["N", "2i", 0.1651, 0.4869, 0.656], ["N", "2i", 0.1607, 0.8706, 0.3896]], "relaxed_in": "r²SCAN+rVV10", "starting_structure": "a measured one from the Crystallography Open Database"}, "values": {"r²SCAN_gap_without_the_coupling_eV": 1.95, "r²SCAN_gap_with_the_coupling_eV": 1.95, "valence_top_at": "zone-boundary point k = (0, 0.5, −0.5)", "conduction_bottom_at": "near k = (0.13, −0.21, 0.5)", "valence_spin_splitting_meV": 0, "valence_spin_splitting_coefficient_α_eV_Å": 0, "conduction_spin_splitting_meV": 0, "conduction_spin_splitting_coefficient_α_eV_Å": 0}, "ground_state": {"method": "r²SCAN+rVV10", "program": "dft", "energy_above_hull_meV_per_atom": 324, "magnetic_order": "none"}, "notes_on_the_results": {"notes": ["Without the coupling, neither edge is a threefold level that lies clear of the other bands, so no split-off energy is given.", "The remaining notes are on the crystal's structure and ground state.", "Its volume ends 7% smaller than in the measured structure from which it began. The calculation leaves out thermal and zero-point expansion.", "In our tests on crystals of molecules, so narrow a gap in r²SCAN+rVV10 was typically 25 to 40% narrower than HSE06's, which may itself be too narrow."]}, "run_times": {"this_property": ["r²SCAN single point, 2 runs (72 atoms): 13 s (18 k-points) and 68 s (75 k-points) on 16 vCPUs (Intel Xeon).", "r²SCAN single point with band energies, 3 runs (72 atoms, 18 k-points): from 19 s (bands at 15 k-points) to 66 s (bands at 96 k-points) on 16 vCPUs (Intel Xeon), summing to 2.1 min.", "r²SCAN+SOC single point with band energies (72 atoms, 18 k-points, with a search for the band edges over many further k-points): 43 s on 16 vCPUs (Intel Xeon).", "Together these used 67 vCPU-minutes."]}}